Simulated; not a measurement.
{"formula": "Zr5Pb3O", "space_group": "P6_3/mcm", "property": "surface energy and work function", "of": {"face": "(0 0 0 1)", "termination": "half a plane of Zr2O, with Zr3Pb3 at 1.46 Å beneath it as cut"}, "method": {"name": "r²SCAN on a slab", "program": "dft", "known_error": "In our r²SCAN tests, work functions were 0.2 eV too low on average and up to 0.7 (37 faces of 16 crystals), and five elements' mean surface energies within 21% of measurement; compounds' are untested."}, "notes": ["The surface stress is rough: in our test on one face of a metal, it went from 0.8 to 1.9 N/m with the mesh and the thickness.", "The cut leaves half of one plane on each side, and a face that ends in a whole plane can have very different values.", "The cut breaks 22.1 Zr–Zr (2.91 to 3.70 Å), 18.9 Zr–Pb (2.99 to 3.27 Å), 4.7 Pb–Pb (3.37 Å) and 4.7 Zr–O (2.42 Å) bonds per nm², for the two new faces together.", "The slab is bare and stoichiometric. A learned potential (PET-OMat) chose its cut and starting positions, from which r²SCAN relaxed it. A reconstruction may have been missed, and no other thickness was tried.", "The values leave out spin–orbit coupling."], "values": {"surface_energy_J_per_m2": 1.14, "work_function_eV": 3.31, "tensile_surface_stress_averaged_over_directions_N_per_m": 1.8, "outer_atoms_move_out_from_slab_middle_A": {"Zr": -0.01, "O": -0.78}}, "structure": {"cell": {"a": 8.554, "c": 5.826}, "sites": [["Zr", "4d", "1/3", "2/3", 0], ["Zr", "6g", 0.2262, 0, 0.25], ["Pb", "6g", 0.5989, 0, 0.25], ["O", "2b", 0, 0, 0]], "relaxed_in": "r²SCAN", "starting_structure": "a calculated one from the Open Quantum Materials Database", "slab": {"atoms": 72, "thickness_A": 11.7, "surface_cell": {"a": 8.55, "b": 14.82, "gamma": 90.0}}}, "ground_state": {"method": "r²SCAN", "program": "dft", "energy_above_hull_meV_per_atom": 39, "magnetic_order": "none"}, "run_times": {"this_property": ["The learned potential PET-OMat, first guess at the structure, which DFT may not use (18 atoms): 10 s on 4 vCPUs (AMD EPYC).", "The learned potential PET-OMat, screening and relaxations of candidate slabs, 3 runs (at most 112 atoms): from 75 s (1 face) to 6.0 min (12 faces) on 16 vCPUs (AMD EPYC), summing to 8.7 min.", "r²SCAN relaxation in a fixed cell, 3 runs (cell with vacuum, 7 steps): from 50 s (36 atoms, 35 k-points) to 4.6 min (90 atoms, 12 k-points) on 16 vCPUs (Intel Xeon), summing to 8.4 min.", "r²SCAN single point, 6 runs: from 65 s (18 atoms, 630 k-points) to 6.2 min (18 atoms, 648 k-points) on 16 vCPUs (Intel Xeon), summing to 22 min.", "Together these used 10 vCPU-hours.", "These runs were for 3 cuts of its faces together."]}}